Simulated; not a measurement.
{"step": "HfCp(NH)Cl* → HfCpCl* + NH*", "abbreviations": {"Cp": "cyclopentadienyl, C5H5"}, "face": "HfN(100)", "about": "Part of a network of reactions for the thermal atomic layer deposition of HfN on itself. The slab was cut from the crystal at rev-vdW-DF2's lattice (a = 4.529 Å), and is 6.9 Å thick, with its lowest 50% of atoms held and Hf and N outermost. In rev-vdW-DF2 it had the lowest surface energy of 6 endings with the film's own formula, of 6 low-index faces that aren't polar, each in its smallest cell. In rev-vdW-DF2's tests of this slab with Cl, CO and an adatom, a finer k-mesh than the energies' moved an energy of adsorption by up to 0.02 eV (1.1%), a wider cell (where the site was the same) by 0.01 eV (0.6%), and more held layers by 0.07 eV (3.0%), where the percentages are of those energies' mean size. Its low work function can bring the program's warning of density in the vacuum, but 7.5 Å more vacuum moved the energies of NH₃, NH₂ and Br by at most 0.001 eV (0.1% of their binding). Vibrations are taken on a rigid slab, so by the reduced mass the stretch of a bond to one of its N, other than H's, can be a quarter or more too low.", "method": "Plane-wave PAW DFT in our DFT code. rev-vdW-DF2 made the structures and vibrations, from starts that learned potentials proposed, and r²SCAN+rVV10, optB88-vdW and RPBE are single points on those structures. optB88-vdW is close kin to rev-vdW-DF2, so their agreement shows little, and RPBE has no dispersion, so it binds large fragments too weakly. A star marks what is adsorbed. Each fragment is alone in its cell on a clean face, where a film that grows is crowded and rough. Energies are electronic, with no zero-point energy unless they say so. The slab is Hf40N40, with its lowest 40 atoms held, in a cell of 1.03 nm² by 25 Å, with a dipole correction. Its k-mesh is 2×2 shifted for structures and 3×3 for energies, which are extrapolated from a Gaussian smearing of 0.2 eV. Each energy had a search for lower electronic states. rev-vdW-DF2's also tested for a magnet, and the other methods have spin only where it found one. Wavenumbers are with the slab held still, so by the reduced mass the stretch of a bond to one of its atoms is too low, by up to about half where that atom is much the lighter. Reactants and products are each at their lowest found, and apart, from runs that aren't among those timed here. Atoms count as bonded within 1.22 times the sum of their covalent radii plus 0.1 Å, and hollows of different stacking aren't told apart.", "search": "The learned potential PET-MAD began 18 scans and 40 guesses with the bonds half made, and refined the lowest, which it also tried at 24 other places. Another learned potential climbed from 32 copies of the lowest tops. DFT tried 2 of the lowest paths, and a lower one may exist. Moves between sites and conformers are taken to be faster than the step. One calculator jumped between all these structures, which is the likely cause of any warning on its trajectory's energy.", "known_errors": ["Against 15 barriers of small molecules on Ru, Rh, Ir and NiAl, derived from measurements (three are those of functionals that match molecular beams, one of them RPBE), the mean absolute error was 0.41 eV (46% of the mean size) in rev-vdW-DF2, 0.50 (55%) in r²SCAN+rVV10, 0.35 (39%) in optB88-vdW and 0.16 (18%) in RPBE. On average rev-vdW-DF2 put the 7 from the gas 0.56 eV (77%) too low, the 5 splittings on the surface 0.29 eV (31%) too low and the 3 recombinations 0.28 eV (22%) too high. In rev-vdW-DF2, 29 differences between them of over 0.2 eV (0.87 on average) were 58% off, and 86% had the right sign. So rev-vdW-DF2 missed our pass mark (0.2 eV and 25%, with differences under 50% off and 85% right in sign). RPBE met it. Trends between faces are barely tested. No measured case had a halogen, a precursor or a large ligand, or was on Mo or a silicide.", "In all 26 whole reactions that were checked against tabulated enthalpies (of metal halides, carbonyls and RuO₄), all four methods put the way from the gaseous precursor to the film too far uphill, by a mean 1.6 to 1.9 eV a molecule (47% to 57% of the mean size). Their spread doesn't show this error, and how it's shared among the steps is unknown.", "A random 162 steps were searched again on PET-MAD alone, about three times as hard and from another seed. In rev-vdW-DF2 its top was over 0.1 eV lower (about 14% of a typical barrier) in 24, and that much higher in 11. Only 10 of the lower ones were converged saddles that lead to the products, and those were at most 0.5 eV lower.", "As a test of the program alone, VASP made r²SCAN+rVV10 single points on the same structures for 1099 steps of smaller fragments without spin. Its barriers differed from our DFT code's by a mean 0.004 eV (0.6% of their mean size), and by at most 0.03."], "outcome": "The top is a saddle that was converged on DFT's forces, with a negative curvature along its mode. DFT relaxations from its two sides gave the structures before and after it. Those could stop at 0.05 eV/Å, so either may be a shelf and no true minimum.", "top_above_the_reactants_eV": {"rev-vdW-DF2": 2.15, "r²SCAN+rVV10": 2.13, "optB88-vdW": 2.08, "RPBE": 2.16, "range": "0.08 eV, 4% of their mean size (0.07 eV without RPBE)"}, "reaction_energy_eV": {"rev-vdW-DF2": 1.6, "r²SCAN+rVV10": 1.48, "optB88-vdW": 1.5, "RPBE": 1.38, "range": "0.22 eV, 15% of their mean size (0.12 eV without RPBE)", "signs": "agree"}, "rates": {"about": "By transition-state theory, at kT/h over the highest in free energy of the top and the two sides, with no tunnelling, diffusion or count of equivalent paths. Where two fragments meet, a constant is per site, and is to be multiplied by both coverages. The adsorbate's atoms vibrate harmonically on a rigid slab, with imaginary modes and those under 50 cm⁻¹ raised to that, which understates the entropy of what is loosely bound.", "°C": [200, 300, 400], "forward": {"rev-vdW-DF2_zero_point_change_to_the_top_eV": -0.05, "rev-vdW-DF2_prefactor_over_the_top_at_300_°C_per_s": "1.0e+13", "log10_rate_constant_per_s": {"rev-vdW-DF2": [-9.4, -5.4, -2.6], "r²SCAN+rVV10": [-9.2, -5.2, -2.5], "optB88-vdW": [-8.7, -4.8, -2.1], "RPBE": [-9.5, -5.5, -2.7], "range": [0.8, 0.7, 0.6], "range_without_RPBE": [0.7, 0.6, 0.5]}}, "backward": {"rev-vdW-DF2_zero_point_change_to_the_top_eV": -0.03, "rev-vdW-DF2_prefactor_over_the_top_at_300_°C_per_s": "5.6e+12", "log10_rate_constant_per_s": {"rev-vdW-DF2": [7.2, 8.2, 8.9], "r²SCAN+rVV10": [6.1, 7.3, 8.2], "optB88-vdW": [6.9, 8.0, 8.7], "RPBE": [4.7, 6.2, 7.2], "range": [2.5, 2.0, 1.7], "range_without_RPBE": [1.1, 0.9, 0.7]}}}, "in_rev-vdW-DF2": {"apart": {"HfCp(NH)Cl*": "Hf to 4 Hf and 1 N; Cl to 1 Hf; N to 1 Hf", "HfCpCl*": "Hf to 4 Hf and 1 N; C to 1 Hf; Cl to 1 Hf", "NH*": "N to 1 Hf"}, "along_the_path": {"before": {"eV_against_the_top_on_the_structures_mesh": -2.07, "parting_Hf1–N13_Å": 2.01, "bonded": "Hf to 4 Hf and 1 N; Cl to 1 Hf; N to 1 Hf"}, "top": {"eV_against_the_top_on_the_structures_mesh": 0.0, "parting_Hf1–N13_Å": 3.41, "bonded": "Hf to 4 Hf and 1 N; C to 1 Hf; Cl to 1 Hf; N to 2 Hf"}, "after": {"eV_against_the_top_on_the_structures_mesh": -0.39, "parting_Hf1–N13_Å": 3.92, "bonded": "Hf to 4 Hf and 1 N; C to 1 Hf; Cl to 1 Hf; N to 2 Hf"}}, "at_the_top": {"bonds_to_the_slab_Å": {"Hf1–N(s)": [2.15], "Hf1–Hf(s)": [3.09, 3.11, 3.15, 3.21], "C10–Hf(s)": [2.72], "Cl12–Hf(s)": [2.62], "N13–Hf(s)": [1.97, 2.61]}, "own_bonds_Å": {"Hf1–C2": 2.47, "Hf1–C4": 2.53, "C2–C4": 1.42, "Hf1–C6": 2.51, "C4–C6": 1.42, "Hf1–C8": 2.44, "C6–C8": 1.42, "Hf1–C10": 2.41, "C2–C10": 1.44, "C8–C10": 1.44, "Hf1–Cl12": 2.5}, "bader_charge_e": -1.13, "bader_charges_e": {"Hf1": 1.35, "C2": -0.15, "C4": -0.14, "C6": -0.14, "C8": -0.16, "C10": -0.32, "Cl12": -0.72, "N13": -1.38}, "work_function_eV": {"clean": 2.87, "with_it": 3.25}, "d_band_centre_of_the_bonded_atoms_when_clean_eV": 1.44, "largest_move_of_a_slab_atom_Å": 0.39, "wavenumbers_cm-1": "234i 49 69 78 84 99 108 138 156 180 252 260 263 272 307 583 584 586 634 730 749 776 801 822 862 865 959 983 1036 1049 1090 1224 1313 1348 1396 1406 2937 3123 3134 3143 3154 3459", "structure_Å": "Hf1 0.00 0.00 2.13; C2 0.28 -2.16 3.30; H3 1.07 -2.86 3.04; C4 0.32 -1.20 4.33; H5 1.18 -0.97 4.96; C6 -0.95 -0.54 4.39; H7 -1.21 0.27 5.06; C8 -1.78 -1.09 3.38; H9 -2.81 -0.81 3.18; C10 -1.02 -2.10 2.69; H11 -1.48 -2.93 2.11; Cl12 1.07 2.21 2.56; N13 -2.52 2.27 1.85; H14 -2.36 2.67 2.78; Hf(s) -2.21 1.21 0.22; Hf(s) 0.97 2.15 -0.05; Hf(s) 2.00 -0.97 -0.02; Hf(s) -1.11 -1.95 -0.03; N(s) -0.11 0.15 -0.01; Hf(s) -3.09 4.06 0.03"}}, "run_times": ["a search for a fragment's poses with the learned potential PET-MAD (94 atoms): 802 s on 16 vCPUs (Intel Xeon).", "a search for a step's saddles with the learned potential PET-MAD (94 atoms): 1,073 s on 16 vCPUs (Intel Xeon).", "rev-vdW-DF2 search for a saddle and its ends in our DFT code, with the learned potential PET-MAD choosing the steps (94 atoms): 2,815 s on 16 vCPUs (AMD EPYC).", "rev-vdW-DF2 relaxation of a slab in our DFT code (80 atoms): 41 s on 16 vCPUs (AMD EPYC).", "rev-vdW-DF2 single point on a slab in our DFT code, with a search for lower electronic states, 3 runs (80 to 94 atoms): 50 to 641 s each on 16 vCPUs (AMD EPYC, Intel Xeon).", "r²SCAN+rVV10 single point on a slab in our DFT code, with a search for lower electronic states, 2 runs (80 to 94 atoms): 185 to 253 s each on 16 vCPUs (AMD EPYC).", "optB88-vdW single point on a slab in our DFT code, with a search for lower electronic states, 2 runs (80 to 94 atoms): 68 to 99 s each on 16 vCPUs (AMD EPYC).", "RPBE single point on a slab in our DFT code, with a search for lower electronic states, 2 runs (80 to 94 atoms): 60 to 105 s each on 16 vCPUs (AMD EPYC, Intel Xeon).", "searches for saddles and their ends with a learned potential, and not DFT (94 atoms): 18 s on one shared H100.", "rev-vdW-DF2 force constants of an adsorbate by finite differences in our DFT code, 3 runs (94 atoms): 746 to 1,169 s each on 16 vCPUs (AMD EPYC, Intel Xeon)."]}